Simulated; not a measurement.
{"formula": "La2Au4GaAl3", "space_group": "P-4m2", "property": "optical response and colour of a metal", "method": {"name": "r²SCAN", "program": "dft", "known_error": "In our tests on 21 metals, its reflectance near 633 nm missed the measured one by 4 percentage points in the median, but by 19 to 28 in copper, TiN and AuAl₂, and in an earlier test by 38 in VN."}, "notes": ["The spectrum is that of independent particles, without local fields or spin–orbit coupling. The free electrons' damping isn't calculated, but taken as 0.1 eV. The transitions between bands are smeared by 0.1 eV, and their lifetimes, which would smooth peaks and dips, are left out.", "A reflectance is a flat surface's at normal incidence, and the colour is that of its mirror reflection in daylight. They and ε are means over polarisations. The film is free-standing and has that mean ε, and the sunlight is AM1.5G. The sphere is far smaller than the wavelength, and a value for a range is a mean over photon energy.", "r²SCAN puts the filled d bands of Au too high, so any transitions from them begin too low, in a true metal by some tenths of an eV. r²SCAN misplaces the f levels of La, so the transitions from or to them are unreliable.", "The lowest plasmon is taken as the first energy at which ε₁ rises through zero with an ε₂ under 2, or under 5 if that zero is sharp. The strongest peak of energy loss can lie far higher. Over 8 eV ε₁ often grazes zero, so the plasmon can be many eV wide, and another zero could have counted. Its energy hasn't been tested against measurement."], "structure": {"cell": {"a": 4.463, "c": 10.442}, "sites": [["La", "2g", 0, 0.5, 0.2521], ["Au", "1a", 0, 0, 0], ["Au", "1b", 0.5, 0.5, 0], ["Au", "2g", 0, 0.5, 0.6306], ["Ga", "1c", 0.5, 0.5, 0.5], ["Al", "1d", 0, 0, 0.5], ["Al", "2g", 0, 0.5, 0.8727]], "relaxed_in": "r²SCAN", "starting_structure": "a calculated one from the Alexandria database"}, "values": {"unscreened_plasma_energy_of_free_electrons_eV": 4.81, "least_unscreened_plasma_energy_over_polarisations_eV": 3.37, "polarisation_of_plasmon_and_onset": "across c", "lowest_plasmon_eV": 11.96, "interband_onset_eV": null, "reflectance_percent": {"450 nm": 50, "550 nm": 56, "633 nm": 56, "650 nm": 57}, "permittivity_at_633_nm": {"ε1": -4.6, "ε2": 16}, "interband_ε2": {"0.5 eV": 56, "0.75 eV": 33, "1 eV": 32, "1.25 eV": 26, "1.5 eV": 18, "2 eV": 15, "3 eV": 7.3, "5 eV": 8.1}, "plasmonic_quality_−ε1/ε2_at_633_nm": 0.29, "colour_CIELAB": {"L*": 79, "a*": -3, "b*": 5, "C*": 6}, "sunlight_absorbed_by_an_opaque_piece_percent": 38, "daylight_through_a_10_nm_film_percent": 29, "width_of_hyperbolic_range_eV": 0.0, "absorption_of_a_small_sphere_in_water_um2_per_um3": {"400 to 700 nm": 23, "700 to 1350 nm": 5.8}, "mean_interband_ε2_from_800_to_2500_nm": 31}, "ground_state": {"method": "r²SCAN", "program": "dft", "energy_above_hull_meV_per_atom": 8, "magnetic_order": "none"}, "notes_on_the_results": {"notes": ["The free electrons' plasma energy is 4.81 eV (5.4 across c and 3.4 along c). The plasmon is given for light polarised across c, where the crystal conducts best. That polarisation's ε₁ first rises through zero at 3.18 eV, but with an ε₂ of 6.8 that is too damped to count as a plasmon. The lowest zero that is sharp, or has little loss, is the plasmon at 11.96 eV.", "Up to 8 eV, the mean ε₂ of the transitions between bands has a local peak of 10 at 4.1 eV. For light polarised across c, the ε₂ of the transitions between bands is already over 1 at 0.3 eV, the lowest energy that is looked at, so no onset is given. A clear window, in which it stays under 1 just above the plasmon, is looked for only where the plasmon lies under 5 eV.", "At 633 nm, depending on the polarisation, it reflects 59% across c and 51% along c, a contrast of 7 points by the unrounded values.", "Between 0.5 and 5 eV, a small sphere of it in water absorbs with its most prominent peak at 3.00 eV, where its cross-section for each volume is 40 μm² per μm³ and ε is −2.3 + 6.9i for the polarisation that absorbs most. By 5 eV that cross-section has risen further, to 67. The sphere's plasmon needs ε₁ near −3.5 and a small ε₂.", "From 4.37 eV to 5.02 eV, ε₁ is negative for one polarisation and positive for another, and that is the widest of several such stretches. But to count as hyperbolic it has to be larger in size than ε₂ in both, and no such range is 0.05 eV wide. Within that stretch it comes nearest at 4.84 eV, where ε is −2.5 + 7.4i across c and 1.4 + 9.2i along c."]}, "run_times": {"this_property": ["r²SCAN single point with independent-particle optics (10 atoms, 294 k-points, 147-point k-mesh for the optics, 147 bands, k·p interpolation between the k-points): 1.8 min on 4 vCPUs (AMD EPYC)."]}}